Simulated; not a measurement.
{"formula": "GeS2", "space_group": "P2_1/c", "property": "point defect", "of": {"defect": "S on Ge's site", "site": ["Ge", "4e", 0.3399, 0.5026, 0.7045]}, "method": {"name": "HSE06 supercell at one k-point, with the atoms held where r²SCAN+rVV10 left them after a search in PBEsol, and corrected for its size", "program": "VASP 6.6.1, with our DFT code for the band gap and the permittivities, and pydefect 0.10.1 for the correction", "known_error": "This sort of defect wasn't checked systematically, but donors' levels deeper than 0.1 eV were 0.3 eV from measured ones on average, and anion vacancies' 0.5 eV."}, "notes": ["Charges from +2 to −2 were calculated, in a supercell of 96 atoms whose images lie 13.2 Å apart. There, at one mean-value k-point, away from Γ, VASP relaxed 19 defect structures with PBEsol, and then, with r²SCAN+rVV10, the best at each charge that the defect held. A relaxation stops, often at its first step in the second functional, once it is predicted to gain under 4 meV more in the first or 8 meV in the second, and that gain is counted. One that runs out of steps may have up to 50 meV left. The size correction (after Kumagai and Oba) uses a static permittivity of 4.2 to 8.0 by axis. Of three sites it is on the one that is lowest at a charge of +2, by 0.22 and 0.26 eV in PBEsol. Its other charges were started only there, and on another site its levels may differ. Of the four sites that Ge has, only three were calculated.", "Only the nearest neighbours are listed, so longer bonds may be left out.", "The remaining notes are on the crystal's structure and ground state.", "A real form can lie above another if it is made at high pressure or temperature. DFT can also misrank two forms, as r²SCAN puts rutile above anatase, and hcp Co above bcc.", "The gap in r²SCAN+rVV10 is typically 20 to 30% too narrow, by our tests."], "caution": "Some of these results are doubtful; see the notes after them.", "values": {"host_band_gap_eV": 3.47, "stable_charges": [2, 1, 0, -2], "further_charges_may_be_stable": true, "transition_levels": [{"charges": "+2/+1", "above_valence_band_eV": 0.04, "below_conduction_band_eV": 3.43}, {"charges": "+1/0", "above_valence_band_eV": 1.25, "below_conduction_band_eV": 2.21}, {"charges": "0/-2", "above_valence_band_eV": 2.48, "below_conduction_band_eV": 0.99}]}, "structure": {"cell": {"a": 6.719, "b": 16.122, "c": 11.445, "beta": 90.79}, "sites": [["Ge", "4e", 0.1576, 0.1527, 0.279], ["Ge", "4e", 0.1734, 0.6925, 0.7761], ["Ge", "4e", 0.329, 0.1516, 0.7208], ["Ge", "4e", 0.3399, 0.5026, 0.7045], ["S", "4e", 0.0731, 0.1691, 0.5998], ["S", "4e", 0.1686, 0.6772, 0.2133], ["S", "4e", 0.1763, 0.6091, 0.622], ["S", "4e", 0.2213, 0.0364, 0.3779], ["S", "4e", 0.2727, 0.1129, 0.1053], ["S", "4e", 0.3293, 0.2442, 0.8633], ["S", "4e", 0.3332, 0.0257, 0.8006], ["S", "4e", 0.4202, 0.6677, 0.9019]], "relaxed_in": "r²SCAN+rVV10", "starting_structure": "a measured one from the Crystallography Open Database"}, "ground_state": {"method": "r²SCAN+rVV10", "program": "our DFT code", "energy_above_hull_meV_per_atom": 8, "magnetic_order": "none"}, "notes_on_the_results": {"notes": ["VASP then ran HSE06 on five of the defect's structures and on the perfect cell, with the atoms held. Those are the states that were stable in r²SCAN or might become so, and the hybrid hasn't tested any other charge. The valence-band top is the perfect cell's highest level, moved by r²SCAN's step from its k-point to the true top, and the gap of 3.5 eV is HSE06's by our DFT code.", "As the Fermi level rises through the gap, the defect's charge goes from +2 to +1, then 0, then −2. (+2/+1) lies 0.04 eV above the valence-band top and 3.43 eV below the conduction-band bottom. (+1/0) lies 1.25 eV above the valence-band top and 2.21 eV below the conduction-band bottom. (0/−2) lies 2.48 eV above the valence-band top and 0.99 eV below the conduction-band bottom. It takes more than one electron at once, but there the charge −1 lies 0.10 eV higher, so near that a negative U isn't shown.", "Counting from the valence-band top, the study from r²SCAN+rVV10's energies, in the same gap, has (+1/0) at 1.10 eV; (0/−2) at 2.34 eV.", "At a charge of +2, it has 4 S at 2.05 to 2.09 Å, where Ge had 4 S at 2.23 Å. At a charge of +1, with one unpaired electron and 63% of the atoms' spin on one S, it has 3 S at 2.04 to 2.10 Å, where Ge had 4 S at 2.23 Å, and one S atom has moved 0.8 Å away from the defect's site. At a charge of 0, it has 4 S at 2.08 to 2.46 Å, where Ge had 4 S at 2.23 Å, and lies 0.4 Å off the site. At a charge of −2, it has 2 S at 2.04 to 2.10 Å, where Ge had 4 S at 2.23 Å, and lies 1.1 Å off the site, and one S atom has moved 0.8 Å away from the defect's site.", "That near the valence-band top, and at so high a charge, (+2/+1) may not lie in the gap at all, given the error of the correction for the cell's size.", "HSE06 often makes so wide a gap too narrow, by a few tenths of an eV or, in the widest, by over 2 eV, so levels may lie further from one edge or both than is given, and one just inside the true gap may be missed.", "The remaining notes are on the crystal's structure and ground state.", "The crystal lies 8 meV per atom above another structure of this formula, a measured one (COD 1528803) in space group I-42d, whose strongest bonds, judged by their lengths, form a three-dimensional network."]}, "run_times": {"this_property": ["Our DFT code, r²SCAN single point, 2 runs (48 atoms): 10 s (8 k-points) and 20 s (36 k-points) on 16 vCPUs (AMD EPYC).", "Our DFT code, r²SCAN single point with band energies, 3 runs (48 atoms): from 15 s (8 k-points, bands at 15 k-points) to 27 s (8 k-points, bands at 37 k-points) on 16 vCPUs (AMD EPYC), summing to 63 s.", "Our DFT code, HSE06 single point with band energies (48 atoms, 4 k-points, bands at 2 k-points): 3.3 min on 32 vCPUs (AMD EPYC).", "Our DFT code, r²SCAN DFPT Γ-point phonons, permittivity and Born charges with their ground state (48 atoms, 16 k-points, 16-point k-mesh for the density and further k-points of its own for the field's response): 8.4 min on 16 vCPUs (AMD EPYC).", "pydefect, finite-size charge corrections, 22 runs: 2 to 3 s each on 4 vCPUs (Intel Xeon), summing to 47 s.", "Its runs, timed or not, include those on the perfect crystal, and the semilocal search for the defect's structures."]}}